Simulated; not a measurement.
{"formula": "Mg4P6N12Te", "space_group": "I-43m", "property": "Seebeck coefficient against doping and temperature", "of": {"carriers": "holes"}, "method": {"name": "Boltzmann equation at a constant relaxation time, on HSE06's bands with spin–orbit coupling, as our own script fitted them to its levels and r²SCAN's", "program": "The DFT code and BoltzTraP2 26.3.1", "known_error": "In our only tests with gaps over 1 eV in r²SCAN, on three oxides and TiCoSb, whose gaps reach 2.2 eV, it fell short of all 14 measured coefficients, typically by a third."}, "notes": ["BoltzTraP2 interpolated the bands from 37 k-points that symmetry leaves distinct, and misses further points near the edges by about 2 meV.", "Each mass is that of one parabolic band with as many holes and the same conductivity or Seebeck coefficient.", "While one sign of carrier conducts, the coefficient depends on how the relaxation time changes with energy, and not on its length. The second set of values has scattering in proportion to the density of states, which in doped crystals missed measurements by more, nearly always falling short, and sometimes had the wrong sign.", "The highest power factor is sought among the dopings of 10¹⁷ to 10²¹ per cm³ that give the coefficient the carriers' own sign, and leave the Fermi level within 0.5 eV of the gap.", "Doping only moves the Fermi level in the static crystal's bands, which is crude at 10²¹ per cm³. Phonon drag and polarons are left out, and whether the crystal can be so doped or so heated isn't calculated.", "The remaining notes are on the crystal's structure and ground state.", "The gap in r²SCAN is typically 20 to 30% too narrow, by our tests.", "With spin–orbit coupling a gap in r²SCAN is usually too narrow, so it needn't be nearer the real one than the gap without."], "structure": {"cell": {"a": 8.411}, "sites": [["Mg", "8c", 0.1874, 0.1874, 0.1874], ["P", "12d", 0.25, 0.5, 0], ["N", "24g", 0.1451, 0.1451, 0.4256], ["Te", "2a", 0, 0, 0]], "relaxed_in": "r²SCAN", "starting_structure": "a guess, made by putting other elements into another crystal's structure, and relaxing or resizing it with learned potentials"}, "values": {"net_doping_per_cm3": [1e+18, 1e+19, 1e+20, 1e+21], "seebeck_coefficient_microvolt_per_K": {"300 K": [681, 484, 290, 125], "600 K": [767, 568, 370, 174], "900 K": [791, 593, 394, 193]}, "seebeck_coefficient_with_scattering_by_density_of_states_microvolt_per_K": {"300 K": [593, 395, 202, 31], "600 K": [700, 501, 304, 110], "900 K": [747, 549, 350, 152]}, "conductivity_over_relaxation_time_1e18_per_ohm_m_s": {"300 K": [0.0075, 0.075, 0.72, 5.1], "600 K": [0.0034, 0.034, 0.34, 2.9], "900 K": [0.0022, 0.022, 0.21, 1.9]}, "fermi_level_below_the_valence_band_top_eV": {"300 K": [-0.14, -0.08, -0.02, 0.05], "600 K": [-0.37, -0.25, -0.13, 0.0], "900 K": [-0.6, -0.43, -0.25, -0.06]}, "conductivity_mass_in_electron_masses": {"300 K": [3.7, 3.8, 3.9, 5.5], "600 K": [8.2, 8.2, 8.3, 9.9], "900 K": [13, 13, 13, 15]}, "seebeck_mass_in_electron_masses": {"300 K": [4.3, 4.3, 4.4, 4.8], "600 K": [4.1, 4.1, 4.1, 3.8], "900 K": [3.3, 3.3, 3.3, 3.0]}, "highest_power_factor_over_relaxation_time_1e10_W_per_m_K2_s": {"300 K": 8.8, "600 K": 8.9, "900 K": 7.1}, "doping_at_that_power_factor_per_cm3": {"300 K": 5e+20, "600 K": 8e+20, "900 K": 9e+20}, "seebeck_coefficient_at_that_power_factor_microvolt_per_K": {"300 K": 165, "600 K": 197, "900 K": 204}, "gap_of_these_bands_eV": 5.93}, "ground_state": {"method": "r²SCAN", "program": "dft", "energy_above_hull_meV_per_atom": 0, "magnetic_order": "none"}, "notes_on_the_results": {"notes": ["The bands are r²SCAN's, corrected by a fit to HSE06's own levels at 34 k-points. Near the edges the fit misses a point that is left out of it by about 2 meV, on average.", "The bands have a gap of 5.93 eV, against a gap of 5.36 eV in r²SCAN with spin–orbit coupling.", "Within 0.3 eV of their top, the valence bands have maxima at Γ (one valley, shared by 2 bands) and at P (2 valleys, 0.09 eV lower). Valleys with a barrier of under 15 meV between them count as one."]}, "run_times": {"this_property": ["r²SCAN+SOC single point with band energies, 4 runs (23 atoms, 32 k-points): from 11 s (bands at 4 k-points) to 39 s (bands at 45 k-points) on 16 vCPUs (AMD EPYC), summing to 81 s.", "Gaussian-process model of a hybrid's correction to the bands, 3 runs: 1 to 3 s each on 4 vCPUs (Intel Xeon), summing to 5 s.", "HSE06+SOC single point with band energies, 4 runs (23 atoms, 3×3×3 k-mesh, light settings): from 1.7 min (bands at 6 k-points) to 2.2 min (bands at 9 k-points) on 32 vCPUs (AMD EPYC), summing to 7.6 min.", "BoltzTraP2, band interpolation and Boltzmann transport (23 atoms, 28 bands, 37 irreducible k-points): 6 s on 4 vCPUs (Intel Xeon).", "BoltzTraP2, band interpolation and search for valleys (23 atoms, 28 bands, 37 irreducible k-points): 2 s on 4 vCPUs (Intel Xeon).", "Together these used 4.4 vCPU-hours."]}}